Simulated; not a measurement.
{"formula": "ZnAl4As4Se", "space_group": "R3m", "property": "Pockels effect", "method": {"name": "r²SCAN perturbation theory for χ⁽²⁾, the Raman tensors, the Born charges and the vibrations at Γ, in a clamped cell at 0 K and at low optical frequency", "program": "The DFT code, with our own scripts for combining those by Veithen, Gonze and Ghosez's formula", "known_error": "In our tests on ten bulk crystals with gaps over 1.5 eV in r²SCAN, a main entry was typically 16% from the measured one and 0.6 to 1.3 times it, but three or four times off against films of AlN and GaN, and other entries were rougher."}, "notes": ["r is in Voigt's notation, with x along a and z along c. Symmetry gives the entries that aren't listed, and all change sign in the inverted crystal.", "Each largest value is over all polarisations of the light and directions of the field. The field's sense, which isn't given, is the one that makes r positive, and its parts' signs follow that.", "A field E changes the refractive index n by −n³rE/2.", "The remaining notes are on the crystal's structure and ground state.", "The gap in r²SCAN is typically 20 to 30% too narrow, by our tests."], "structure": {"cell": {"a": 4.014, "c": 49.143}, "sites": [["Zn", "3a", 0, 0, 0], ["Al", "3a", 0, 0, 0.1986], ["Al", "3a", 0, 0, 0.3984], ["Al", "3a", 0, 0, 0.5984], ["Al", "3a", 0, 0, 0.7985], ["As", "3a", 0, 0, 0.0488], ["As", "3a", 0, 0, 0.2489], ["As", "3a", 0, 0, 0.4488], ["As", "3a", 0, 0, 0.8488], ["Se", "3a", 0, 0, 0.6476]], "relaxed_in": "r²SCAN", "starting_structure": "a calculated one, made by putting other elements into a structure from the Materials Project or the Crystallography Open Database and relaxing it with the learned potential PET-OMat"}, "values": {"largest_r_pm_per_V": 1.61, "largest_n3r_pm_per_V": 35.4, "largest_n3r_over_the_permittivity_along_the_field_pm_per_V": 3.49, "of_the_largest_r": {"light_polarised": "at θ = 69° from z and φ = −30° from x", "field": "at θ = 69° from z and φ = −30° from x", "electrons_part_pm_per_V": 2.03, "ions_part_pm_per_V": -0.42, "clamped_permittivity_along_the_field": 10.2, "vibrations_that_give_most": [{"frequency_cm-1": 361, "part_pm_per_V": -0.52, "kinetic_energy": "74% on Al and 26% on As"}, {"frequency_cm-1": 180, "part_pm_per_V": 0.15, "kinetic_energy": "52% on Se and 48% on Zn"}, {"frequency_cm-1": 355, "part_pm_per_V": -0.1, "kinetic_energy": "78% on Al and 20% on As"}]}, "r_pm_per_V": {"r33": -1.31, "r22": 1.04, "r51": 0.88, "r13": 0.88}, "electrons_parts_pm_per_V": {"r33": -2.07, "r22": 1.38, "r51": 1.07, "r13": 1.08}, "ions_parts_pm_per_V": {"r33": 0.76, "r22": -0.34, "r51": -0.19, "r13": -0.2}, "refractive_indices_for_light_polarised": {"across c": 2.801, "along c": 2.817}}, "ground_state": {"method": "r²SCAN", "program": "dft", "energy_above_hull_meV_per_atom": 4, "magnetic_order": "none"}, "notes_on_the_results": {"notes": ["The electrons' response keeps r²SCAN's own gap, which is about 2.1 eV on its k-mesh, though a mesh can miss the band edges. The cell is clamped, as above its acoustic resonances, so the part that a piezoelectric strain adds is left out.", "The product n³r is largest for about the same light and field as r.", "The ratio of n³r to the clamped permittivity along the field is largest for about the same light and field as r."]}, "run_times": {"this_property": ["r²SCAN DFPT Raman tensors and χ⁽²⁾ with their ground state (10 atoms, 49 k-points, 392-point k-mesh for the density and further k-points of its own for the field's response): 6.5 min on 16 vCPUs (AMD EPYC).", "r²SCAN DFPT Γ-point phonons, permittivity and Born charges with their ground state (10 atoms, 100 k-points, further k-points of its own for the field's response): 3.7 min on 4 vCPUs (Intel Xeon 6975P-C).", "Together these used 2.0 vCPU-hours."]}}